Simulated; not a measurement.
{"film": "amorphous In–Ga–Zn oxide (In:Ga:Zn = 1:4:1)", "defect": "one added Cl", "series": "Added Cl atoms in amorphous In–Ga–Zn oxide (In:Ga:Zn = 1:4:1), from site to site", "method": "Plane-wave PAW DFT in our DFT code, at the one k-point (¼, ¼, ¼) and at the film's own fixed lattice. r²SCAN found the structures, with the middle of a smooth cutoff at 330 eV in the searches and then at 540 eV. HSE06, DD-PBE0 and HISS are single points at those structures, at 510 eV. DD-PBE0 has 1/ε∞ = 0.294 of exact exchange, by the film's calculated ε∞, and HISS is a double range-separated hybrid. An even number of electrons was relaxed without spin, and then tested for a lower magnetic state in r²SCAN, but not in the hybrids. \"HSE06, relaxed\" is no single point, but has each structure converged again in HSE06. At each charge DFT relaxed starting structures about the site. Where a first round of those gave a form of the wanted sort, with an even number of electrons, a learned potential proposed more. The lowest form of that sort was taken, which needn't be the lowest in the cell. Where hops were searched, it then settled, step by step, into any lower minimum that it reaches with its charge kept, either over less than 0.2 eV or, if that minimum is no hop away, by a way no higher than its lowest hop. The film wasn't annealed about it. Only the ion Cl⁻ was searched, between the film's atoms or in the place of an O that it pushes out. The first starts lay within about 3.5 Å of the chosen O, and were followed wherever they relaxed to. A formation energy has the Fermi level at the same method's conduction edge, counts Cl from ½Cl₂ at rest, and has Kumagai and Oba's correction for a charge's images. The edges are from a 2×2×2 mesh through Γ. Electrons that spread over more than a quarter of the atoms are the band's, and give no value. Atoms' charges and spins, lengths and harmonic wavenumbers are r²SCAN's, the last with all but the defect's own atoms held. A free energy adds the ideal gases, those atoms' modes and an O₂'s spin states, less the chosen O's three modes for each O of the film that those atoms include or replace, and no other change in the film's vibrations or edges. To see whether the glass itself had relaxed, each of r²SCAN's forms was undone and relaxed, which can miss a gain. A form one hop away wasn't, and may include one. It's the end of a hop that was recorded, and others may end lower. In, Ga and Zn count as bonded to O, F or N within 2.65, 2.35 and 2.5 Å, and to Cl within 0.35 more. Two anions are bonded within 2.1 Å, or 2.3 with Cl. A metal's count of O leaves out an added O₂. Its bond to O is broken or made if it passes that length by 0.15 Å on both sides. Coordinates are in Å from the middle of the defect's anions, or from the O that has most of a lone hole, as are a form's distances to the chosen site and to other forms. The film's change leaves out any atom that is added or taken out, with its bonds.", "film's_making": "The film is modelled by 8 cubic, periodic and stoichiometric cells of 174 atoms, with no surface and no hydrogen of their own. A learned potential cooled each from a melt, at 10 K/ps from 1,900 to 700 K, at no pressure. r²SCAN relaxed the cells to zero pressure, though a cube keeps a shear stress of about 1 GPa, and aged them: it put a vacancy (neutral, and +2) or a proton at each O, or a hydride beside each metal atom, relaxed, undid that and relaxed again, and kept any form that was over 0.04 eV lower with no O–O or metal–metal bond. A wider search can still find lower ones. A sputtered or ALD film isn't made so, and its structure may differ.", "known_errors": "At 30 sites of ten such defects in three compositions, r²SCAN's search was repeated with up to twice the starts and other random shakes. Of their 55 forms, 51 kept their energy within 0.05 eV. The other four differed by 0.3 to 0.5 eV (20 to 35% of r²SCAN's mean gap), two each way, so a search can miss a lower form. In cells four times as large, relaxed again in r²SCAN at the lower cutoff and with no new search, 55 formation energies moved by 0.13 eV, and 39 levels by 0.12 (root mean squares; both about 9% of that gap). Those of charged added O, of two holes and of two trapped electrons moved by up to 0.5. At the same structures, 16 r²SCAN levels differed in VASP by 0.04 eV, and 47 formation energies by 0.08 (root mean squares; 3 and 6% of that gap).", "lab_check": "No energy or level of this defect in an amorphous film was compared with a measurement, so those and their trends with composition are unchecked. In crystals, the enthalpies of making ZnCl₂, GaCl₃ and InCl₃ from their metals' oxides and Cl₂, with O₂ given off, were compared with measured ones, at 298 K and with r²SCAN's harmonic modes. HSE06's were 0.06 eV off for each Cl (a root mean square; 25% of these small enthalpies), within our bar of 0.2 eV, r²SCAN's 28%, DD-PBE0's 24% and HISS's 9%. HSE06's changes between metals were off by 12% of the measured changes, within our bar of 50%. None has dispersion, which would lower these open crystals, so errors may cancel there. HSE06's gap of amorphous InGaZnO₄ is 21% under measured ones, and DD-PBE0's and HISS's are 8 to 9% over.", "cell": {"atoms": "In12 Ga48 Zn12 O102", "side_Å": 12.86, "film's_density_g/cm³": 5.53}, "site": "cell 5, site 133, an O that was chosen at random, apart from its cell's others", "cell's_gap_eV": {"r²SCAN": 1.69, "HSE06": 2.87, "DD-PBE0": 4.02, "HISS": 3.81, "HSE06, relaxed": 2.9}, "calculated_static_permittivity_in_the_correction": 11.9, "charges": [{"charge": "−1", "starting_structures": "54", "it_is": "a chloride ion", "its_anions": [{"atom": "Cl", "its_metals_(and_how_many_O_each_has)": "Ga at 2.30 Å (4 O), In at 2.55 Å (5 O)", "Bader_charge_e": -0.62}], "from_the_chosen_site_Å": 2.95, "film's_change": {"furthest_move": "O by 3.22 Å", "move_over_0.5_Å": "6 O, 1 Ga, 1 Zn and 1 In", "bonds_broken": "1 In–O, 4 Ga–O and 2 Zn–O", "bonds_made": "6 Ga–O and 2 Zn–O"}, "atoms_within_3.5_Å_xyz": "Cl 0.00 0.00 0.00; Ga -0.97 1.91 -0.85; In -0.52 0.83 2.36; O 2.60 1.08 0.64; O 0.95 -2.72 -0.33; Ga -0.82 -2.66 -1.02; O -1.91 2.16 0.81; O -1.38 -2.56 0.84; O -1.76 1.04 -2.30; O -0.67 -1.59 -2.58; O 0.35 3.21 -0.32; O 0.90 2.30 2.34; Ga 1.90 2.79 0.73", "its_own_atoms'_wavenumbers_cm⁻¹": [289, 219, 156], "formation_energy_eV": {"r²SCAN": -0.75, "HSE06": -0.74, "DD-PBE0": -1.33, "HISS": -1.39, "HSE06, relaxed": -0.76}, "of_which_the_images'_correction_in_r²SCAN_eV": 0.13, "to_add_for_a_free_energy_eV": {"against": "1 bar of Cl₂"}}], "notes": ["At charge −1, the film doesn't go back once the defect is undone, but in r²SCAN stays 0.34 eV over where it began."], "note_on_the_runs": "A run of rough relaxations has up to four, with the time of all and the steps of the longest.", "run_times": ["rough r²SCAN relaxations of a search, in our DFT code, 18 runs (174 to 175 atoms): 72 to 2,717 s each on 4 vCPUs (AMD EPYC, Intel Xeon).", "relaxations with a learned potential, and not DFT (175 atoms): 9 s on one shared H100.", "r²SCAN relaxation and single point, in our DFT code, 3 runs (174 to 175 atoms): 209 to 364 s each on 8 vCPUs (AMD EPYC, Intel Xeon).", "single points in HSE06, DD-PBE0, HISS, with the search for lower states, in our DFT code, 2 runs (174 to 175 atoms): 41 to 66 s each on one H100.", "HSE06 relaxation and single point, in our DFT code, 2 runs (174 to 175 atoms): 23 s each on one H100.", "r²SCAN force constants by finite differences, in our DFT code, 2 runs (174 to 175 atoms): 273 to 1,084 s each on 8 vCPUs (AMD EPYC, Intel Xeon).", "the molecule Cl₂ in each method, with its modes, in our DFT code (2 atoms): 507 s on 8 vCPUs (Intel Xeon).", "single points in r²SCAN, HSE06, DD-PBE0, HISS, with the search for lower states, in our DFT code (174 atoms): 129 s on one H100.", "single points in HSE06, with the search for lower states, in our DFT code (174 atoms): 39 s on one H100."]}